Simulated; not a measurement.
{"material": "amorphous Zr₃₅Ta₃₀Hf₁₈La₁₇ oxide", "family": "amorphous high-κ oxides", "design": {"base": "Zr", "second": "Ta", "second_percent": 30, "third": "Hf", "third_percent": 18, "fourth": "La", "fourth_percent": 17, "nitrogen": 0}, "nominal_atomic_percent": {"Hf": 5.87, "La": 5.55, "O": 67.37, "Ta": 9.79, "Zr": 11.42}, "method": "One cell of this glass, which learned potentials quenched from the melt and DFT then relaxed. One cell's values scatter about the glass's. Springs kept the hot anions from pairing. So fast a quench leaves more disorder than a real glass has, and the composition may really crystallise or unmix. VASP then calculated the cells in r²SCAN+rVV10 at one k-point, without spin. A cell counts as relaxed if no force is over 0.15 eV/Å. A learned potential proposes how the ions follow a strain or a field, and directions in which it slides are pinned. That can leave one cell's modulus a fifth too high. The moduli are Voigt's averages, an upper bound. Neighbours are counted within 1.32 times the cation's usual distance to its three nearest anions, and their means are over the cations. The mean bond length averages each kind of bond's median. The formation energy is from the elements' crystals and molecules, whose runs had their own cutoff and k-meshes, with no correction. The electrons' responses are plain r²SCAN's. The spectrum is of independent electrons on a finer mesh, with the empty bands raised by HSE06's shift. Tauc's line is fitted where α is 30,000 to 200,000 per cm, and no gap is given where it ends well below the cells' lowest transitions. The index is at 633 nm, from ε∞ in a finite field, with that spectrum's dispersion.", "check_against_measurements": {"summary": "Against measurements on dense films and bulk glasses of oxides and oxynitrides, this method's mean error, and its root-mean-square error in a change, were: density 1% low and 5% (45 cases); Young's modulus 18% low and 21% (29 cases); index 1% high and 3% (34 cases); dielectric constant κ 3% low and 37% (76 cases); Tauc gap 13% low and 23% (31 cases, and 1 with no value). Over amorphous materials of all sorts, they were 1% high and 2% for 50 bond lengths, and 1% high and 13% for 53 coordination numbers. No formation energy or thermal conductivity was compared.", "properties": {"density": {"bar": "met", "least_change_taken_as_resolved": "12%"}, "Young's modulus": {"bar": "missed, with an error in a change of 21% (23% among films), against a bar of 11% and 64% for predicting no change", "least_change_taken_as_resolved": "26%"}, "refractive index": {"bar": "missed, with an error in a change of 4.1% among films, against a bar of 3.5% and 19% for predicting no change", "least_change_taken_as_resolved": "7%"}, "dielectric constant κ": {"bar": "missed, with an error in a change of 37% (45% among films), against a bar of 15% and 90% for predicting no change", "least_change_taken_as_resolved": "57%"}, "Tauc gap": {"bar": "missed, with an error in a change of 23%, against a bar of 9% and 39% for predicting no change", "least_change_taken_as_resolved": "26%"}, "mean bond length": {"bar": "missed, with an error in a change of 2.7% among films, against a bar of 2% and 22% for predicting no change", "least_change_taken_as_resolved": "4%"}, "mean coordination number": {"bar": "missed, with an error in a change of 13% (15% among films), against a bar of 10% and 69% for predicting no change", "least_change_taken_as_resolved": "17%"}}}, "known_limit": "In the comparison with measurements, five of nine films with much La or Zr had a calculated κ of 1.6 to 1.8 times the measured one, though two of LaLuO₃ had a third too little. So a rise in κ that comes from adding either may not be real.", "atoms_in_the_cell": {"Hf": 6, "La": 6, "O": 70, "Ta": 10, "Zr": 12}, "density_g_per_cm3": 7.094, "youngs_modulus_gpa": 105.618, "mean_coordination": 6.324, "mean_bond_length_angstrom": 2.162, "formation_energy_ev_per_atom": -3.504, "static_dielectric_constant": 19.709, "refractive_index": 2.119, "tauc_gap_ev": 4.995, "bulk_modulus_gpa": 86.623, "shear_modulus_gpa": 40.723, "electronic_dielectric_constant": 4.34, "hse06_gap_between_levels_at_gamma_ev": 4.873, "failures": [], "structure_from_the_learned_potential": {"cubic_cell_side_angstrom": 11.187, "positions_angstrom": {"Hf": [[2.549, 1.274, 0.483], [3.329, 9.662, 7.013], [11.039, 7.79, 8.598], [4.657, 8.195, 4.331], [0.238, 10.721, 6.914], [4.52, 1.639, 8.713]], "La": [[1.195, 3.261, 3.851], [10.874, 1.801, 9.86], [7.596, 7.785, 2.085], [7.748, 6.675, 9.488], [1.467, 7.123, 2.104], [4.841, 11.121, 2.814]], "O": [[3.611, 3.826, 3.988], [10.204, 3.63, 5.057], [3.922, 9.417, 9.022], [3.138, 8.016, 5.876], [9.945, 8.456, 1.511], [0.64, 8.342, 4.156], [1.246, 6.564, 9.359], [10.396, 10.967, 8.633], [4.297, 0.291, 7.148], [10.708, 10.906, 5.045], [5.472, 6.293, 1.941], [7.433, 3.922, 4.699], [3.233, 9.494, 3.51], [3.823, 3.216, 7.553], [5.137, 3.488, 1.846], [6.082, 1.972, 6.966], [1.458, 2.887, 0.048], [10.86, 10.889, 2.601], [1.96, 10.561, 5.785], [6.132, 3.096, 9.198], [8.375, 1.311, 9.642], [3.652, 10.623, 0.121], [3.518, 6.523, 3.789], [6.336, 6.907, 4.684], [6.232, 5.012, 10.979], [2.449, 0.98, 2.451], [5.778, 9.01, 2.924], [5.967, 0.13, 0.762], [9.159, 8.45, 9.136], [3.014, 5.283, 1.269], [2.504, 2.122, 5.636], [6.961, 9.674, 7.471], [8.964, 3.441, 7.677], [7.418, 2.338, 0.683], [9.033, 6.068, 5.695], [3.643, 4.922, 9.895], [8.092, 10.559, 2.03], [5.219, 1.155, 4.696], [0.345, 6.734, 6.552], [1.11, 5.542, 3.871], [6.056, 8.125, 11.173], [3.043, 7.775, 0.102], [6.921, 5.602, 7.533], [1.216, 4.277, 6.231], [0.272, 8.803, 10.447], [1.177, 0.037, 10.892], [7.631, 10.095, 10.502], [0.352, 5.576, 0.659], [8.519, 5.013, 2.512], [5.273, 6.783, 9.122], [2.444, 1.532, 8.831], [9.81, 0.233, 0.251], [9.901, 6.045, 8.435], [9.606, 3.711, 10.742], [3.231, 5.786, 7.122], [8.133, 0.682, 7.143], [1.474, 9.357, 8.116], [5.057, 9.629, 5.718], [1.413, 9.41, 1.616], [8.759, 6.344, 0.341], [8.685, 1.681, 3.381], [8.882, 8.743, 4.047], [7.301, 10.876, 4.851], [10.217, 8.992, 6.849], [0.756, 3.843, 8.666], [5.941, 0.318, 9.171], [5.333, 4.612, 5.954], [10.505, 3.525, 2.337], [4.309, 2.136, 10.8], [0.321, 1.594, 7.164]], "Ta": [[4.239, 5.061, 2.611], [7.064, 5.511, 5.657], [7.66, 2.241, 8.16], [5.883, 3.237, 0.12], [1.813, 2.698, 7.353], [10.876, 9.875, 0.882], [7.873, 0.42, 0.489], [9.006, 3.476, 3.64], [6.266, 11.098, 6.366], [9.784, 4.868, 0.927]], "Zr": [[2.093, 6.268, 5.578], [2.259, 9.392, 10.308], [1.346, 10.264, 3.715], [1.656, 4.881, 10.273], [5.439, 9.98, 10.423], [8.5, 10.299, 8.653], [10.466, 4.837, 6.959], [4.483, 2.742, 5.531], [10.152, 7.85, 5.234], [9.047, 10.877, 3.835], [4.655, 6.584, 11.028], [4.769, 5.16, 8.037]]}}, "structure_relaxed_by_dft": {"cubic_cell_side_angstrom": 11.154, "positions_angstrom": {"Hf": [[2.534, 1.273, 0.517], [3.328, 9.629, 7.003], [11.012, 7.776, 8.556], [4.643, 8.157, 4.309], [0.234, 10.7, 6.861], [4.492, 1.624, 8.714]], "La": [[1.129, 3.265, 3.853], [10.853, 1.791, 9.804], [7.607, 7.755, 2.1], [7.744, 6.611, 9.46], [1.429, 7.165, 2.121], [4.858, 11.063, 2.837]], "O": [[3.52, 3.851, 3.985], [10.106, 3.512, 5.021], [3.92, 9.418, 9.012], [3.181, 7.958, 5.896], [10.133, 8.284, 1.607], [0.68, 8.389, 4.152], [1.225, 6.559, 9.383], [10.345, 10.91, 8.581], [4.292, 0.287, 7.147], [10.672, 11.002, 5.016], [5.443, 6.297, 1.938], [7.351, 3.864, 4.671], [3.228, 9.435, 3.468], [3.801, 3.199, 7.545], [5.131, 3.485, 1.873], [6.039, 1.986, 6.955], [1.47, 2.892, 0.069], [10.85, 10.861, 2.587], [1.978, 10.534, 5.759], [6.102, 3.097, 9.188], [8.35, 1.298, 9.622], [3.659, 10.644, 0.122], [3.462, 6.512, 3.771], [6.328, 6.892, 4.666], [6.24, 5.011, 10.972], [2.411, 0.957, 2.508], [5.788, 8.974, 2.916], [6.006, 0.111, 0.821], [9.103, 8.413, 9.046], [2.998, 5.277, 1.246], [2.482, 2.121, 5.623], [6.866, 9.668, 7.44], [8.964, 3.419, 7.675], [7.412, 2.344, 0.669], [9.015, 5.995, 5.661], [3.659, 4.917, 9.893], [8.209, 10.358, 1.943], [5.196, 1.181, 4.692], [0.364, 6.726, 6.561], [0.971, 5.591, 3.895], [6.063, 8.11, 11.133], [3.053, 7.779, 0.105], [6.914, 5.508, 7.508], [1.178, 4.253, 6.192], [0.237, 8.827, 10.39], [1.167, 0.074, 10.866], [7.631, 10.075, 10.463], [0.363, 5.54, 0.71], [8.48, 4.989, 2.518], [5.27, 6.776, 9.085], [2.428, 1.507, 8.824], [9.821, 0.267, 0.251], [9.88, 6.018, 8.405], [9.593, 3.719, 10.683], [3.167, 5.737, 7.161], [8.088, 0.689, 7.096], [1.472, 9.337, 8.085], [5.009, 9.65, 5.636], [1.451, 9.447, 1.542], [8.749, 6.34, 0.354], [8.545, 1.608, 3.222], [8.871, 8.7, 4.046], [7.26, 10.848, 4.773], [10.21, 8.964, 6.762], [0.783, 3.848, 8.652], [5.947, 0.349, 9.184], [5.268, 4.643, 5.91], [10.434, 3.456, 2.314], [4.282, 2.138, 10.8], [0.315, 1.591, 7.172]], "Ta": [[4.209, 5.052, 2.606], [7.045, 5.473, 5.626], [7.626, 2.237, 8.147], [5.864, 3.231, 0.126], [1.808, 2.701, 7.356], [10.833, 9.826, 0.898], [7.897, 0.417, 0.495], [8.913, 3.394, 3.593], [6.23, 11.101, 6.297], [9.761, 4.847, 0.933]], "Zr": [[2.1, 6.24, 5.571], [2.244, 9.394, 10.295], [1.403, 10.327, 3.692], [1.664, 4.873, 10.294], [5.439, 9.952, 10.404], [8.447, 10.265, 8.591], [10.414, 4.807, 6.929], [4.438, 2.764, 5.514], [10.184, 7.777, 5.17], [9.029, 10.811, 3.795], [4.647, 6.578, 11.01], [4.754, 5.146, 8.022]]}}, "run_times": ["melt and quench on the learned potential PET-MAD-S 1.6 (with VASP's single points, to correct its pressure), 6 runs (98 to 104 atoms): 6,582 to 8,736 s each on 4 vCPUs (AMD EPYC).", "r²SCAN+rVV10 relaxation in VASP, 6 runs (98 to 104 atoms): 313 to 2,813 s each on 16 vCPUs (AMD EPYC, Intel Xeon).", "r²SCAN response to a field in VASP, 4 runs (98 to 104 atoms): 1,925 to 4,093 s each on 16 vCPUs (AMD EPYC, Intel Xeon).", "r²SCAN+rVV10 force constants in VASP, 4 runs (98 to 104 atoms): 412 to 1,122 s each on 16 vCPUs (AMD EPYC, Intel Xeon).", "r²SCAN+rVV10 elastic constants in VASP, 6 runs (98 to 104 atoms): 864 to 2,080 s each on 16 vCPUs (AMD EPYC, Intel Xeon).", "HSE06 levels in VASP, 4 runs (98 to 104 atoms): 311 to 668 s each on 16 vCPUs (AMD EPYC, Intel Xeon).", "r²SCAN optical spectrum in VASP, 4 runs (98 to 104 atoms): 674 to 1,348 s each on 16 vCPUs (AMD EPYC, Intel Xeon)."]}